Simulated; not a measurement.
{"formula": "Be2Br3Cl", "space_group": "Cm", "property": "refractive index and optical absorption", "method": {"name": "r²SCAN+rVV10 by independent particles, moved to HSE06's gap, without excitons, local fields, phonons or spin–orbit coupling", "program": "dft", "known_error": "In our tests on 54 crystals with direct gaps over 1.2 eV, it missed the refractive index measured below the gap by 3% on average, while Abbe numbers were about a quarter too high, and absorption near the edge was often only half the measured."}, "notes": ["Local fields would lower the index and the absorption most for light polarised perpendicular to its chains.", "The onsets rest on HSE06's gap, which is too narrow in such halides, and leave out excitons, which lower a real edge and so take back part of that error. In our tests on five, that gap lay from 1.5 eV under the measured edge of absorption to 0.3 above it.", "The remaining notes are on the crystal's structure and ground state.", "The gap of a halide in r²SCAN+rVV10 is typically 25 to 35% too narrow, by our tests."], "structure": {"cell": {"a": 11.634, "b": 5.437, "c": 5.425, "beta": 117.94}, "sites": [["Be", "4b", 0, 0.2458, 0], ["Br", "2a", 0.1181, 0, 0.8902], ["Br", "2a", 0.3806, 0, 0.6641], ["Br", "2a", 0.6165, 0, 0.3391], ["Cl", "2a", 0.8956, 0, 0.0946]], "relaxed_in": "r²SCAN+rVV10", "starting_structure": "a calculated one from the Open Quantum Materials Database"}, "values": {"refractive_index_at_long_wavelengths": 1.76, "electronic_permittivity": 3.08, "refractive_index_at_589_nm": 1.78, "refractive_index_at_589_nm_by_polarisation": {"at 22° from a": 1.75, "at 50° from c": 1.78, "along b": 1.82}, "birefringence_at_long_wavelengths": 0.062, "birefringence_at_589_nm": 0.066, "abbe_number": 46, "onset_of_direct_absorption_at_1_per_μm_eV": 7.01, "onset_above_band_gap_eV": 0.26, "onset_of_direct_absorption_at_10_per_μm_eV": 7.44, "direct_absorption_at_589_nm_per_μm": 0, "efficiency_of_an_ideal_solar_cell_0.5_μm_thick_by_direct_absorption_percent": 0.0}, "ground_state": {"method": "r²SCAN+rVV10", "program": "dft", "energy_above_hull_meV_per_atom": 7, "magnetic_order": "none"}, "notes_on_the_results": {"notes": ["Every transition is moved up by 0.68 eV, which makes the least direct gap 6.86 eV, as in HSE06. The band gap in HSE06 is 6.75 eV, and without phonons nothing is absorbed between the two.", "The transition across r²SCAN+rVV10's least direct gap, at Γ, is weak: its Kane energy 2|p|²/m is 0.39 eV, as a mean over polarisations. The first transition at that point whose mean Kane energy is 1 eV or more lies 0.11 eV higher.", "Some polarisation reaches 1 per μm at 6.97 eV, and at 7.34 eV all of them do, a spread of 0.37 eV. The first polarisation lies nearly perpendicular to the ab plane and the last along b, 90° apart.", "Up to 14 eV, the mean ε₂, smoothed by 0.1 eV, has a peak of 7.6 at 10.0 eV."]}, "run_times": {"this_property": ["HSE06 single point with band energies (6 atoms, 32 k-points, bands at 6 k-points): 9 s on 16 vCPUs (AMD EPYC).", "r²SCAN+rVV10 single point with independent-particle optics (6 atoms, 120 k-points, 60-point k-mesh for the optics, 47 bands, k·p interpolation between the k-points): 36 s on 4 vCPUs (AMD EPYC).", "r²SCAN+rVV10 single point with independent-particle optics (6 atoms, 120 k-points, 1 k-point for the optics, 19 empty bands): 25 s on 4 vCPUs (AMD EPYC).", "Together these used 6.5 vCPU-minutes."]}}